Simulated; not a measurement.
{"formula": "SiAs4Se8", "space_group": "F-43m", "property": "Raman spectrum", "method": {"name": "harmonic modes at Γ, from force constants by displacements in r²SCAN+rVV10, and Born charges and Raman tensors by perturbation theory in r²SCAN, with Placzek's formula for a powder's areas at 532 nm and 300 K, off resonance", "program": "The DFT code, with our own scripts for the modes, their symmetries and their areas", "known_error": "In our tests on 40 insulators, half of 110 measured Raman lines were met within 1.4%, and nine in ten within 7%; the line of largest area was the one that is measured strongest in 8 of 10 crystals (whose spectra we took from memory), and no efficiency was set against a measured one."}, "notes": ["Strongest means of largest area. Widths aren't calculated, and a narrow line may stand taller.", "Only a few kinds of bond are examined in naming a mode's motion, so it may also stretch others.", "Stability away from Γ wasn't calculated."], "caution": "Some of these results are doubtful; see the notes after them.", "values": {"lines_allowed_by_symmetry": 12, "strongest_line_cm-1": 88, "strongest_line_percent_of_area": 46, "strongest_line_efficiency_1e-9_per_cm_per_sr": 86000, "total_efficiency_1e-9_per_cm_per_sr": 190000, "lines": [{"frequency_cm-1": 88, "symmetry": "E", "area_percent_of_strongest": 100, "kinetic_energy_and_motion": "As 95%"}, {"frequency_cm-1": 91, "symmetry": "T2", "area_percent_of_strongest": "<1", "kinetic_energy_and_motion": "Se 51%, As 40%"}, {"frequency_cm-1": 107, "symmetry": "T2", "area_percent_of_strongest": 5, "kinetic_energy_and_motion": "Se 80%, As 20%"}, {"frequency_cm-1": 111, "symmetry": "E", "area_percent_of_strongest": 63, "kinetic_energy_and_motion": "Se 99%; bends SiSe₄ groups"}, {"frequency_cm-1": 144, "symmetry": "E", "area_percent_of_strongest": 28, "kinetic_energy_and_motion": "Se 96%"}, {"frequency_cm-1": 159, "symmetry": "T2", "area_percent_of_strongest": 2, "kinetic_energy_and_motion": "Se 89%; bends SiSe₄ groups"}, {"frequency_cm-1": 166, "symmetry": "A1", "area_percent_of_strongest": 7, "kinetic_energy_and_motion": "Se 75%, As 25%"}, {"frequency_cm-1": 175, "symmetry": "T2", "area_percent_of_strongest": "<1", "kinetic_energy_and_motion": "Se 62%, As 38%; stretches As–Se"}, {"frequency_cm-1": 227, "symmetry": "A1", "area_percent_of_strongest": 1, "kinetic_energy_and_motion": "Se 81%, As 19%"}, {"frequency_cm-1": 234, "symmetry": "A1", "area_percent_of_strongest": 7, "kinetic_energy_and_motion": "As 56%, Se 44%; stretches As–Se"}, {"frequency_cm-1": 242, "symmetry": "T2", "area_percent_of_strongest": "<1", "kinetic_energy_and_motion": "As 65%, Se 35%; stretches As–Se"}, {"frequency_cm-1": 381, "symmetry": "T2", "area_percent_of_strongest": 4, "kinetic_energy_and_motion": "Si 82%, Se 16%; stretches Si–Se antisymmetrically"}], "optical_modes_by_where_symmetry_allows_them": {"Raman": "3A1 + 3E", "Raman and infrared": "6T2", "neither Raman nor infrared": "3T1"}, "mean_electronic_permittivity": 13.03}, "structure": {"cell": {"a": 10.911}, "sites": [["Si", "4a", 0, 0, 0], ["As", "16e", 0.3853, 0.3853, 0.3853], ["Se", "16e", 0.1207, 0.1207, 0.1207], ["Se", "16e", 0.6193, 0.6193, 0.6193]], "relaxed_in": "r²SCAN+rVV10", "starting_structure": "a calculated one from the Open Quantum Materials Database"}, "ground_state": {"method": "r²SCAN+rVV10", "program": "dft", "energy_above_hull_meV_per_atom": 49, "magnetic_order": "none"}, "notes_on_the_results": {"notes": ["For the three strongest lines, the sites with at least 15% of the kinetic energy are: As (95%) in the E line at 88 cm⁻¹; Se1 (87%) in the E line at 111 cm⁻¹; Se2 (83%) in the E line at 144 cm⁻¹. An element's sites are numbered in the structure's order.", "With a least direct gap of only 1.40 eV in r²SCAN+rVV10, the Raman strengths are rough, and in our test a gap of 1.2 eV gave ZnO the wrong strongest line. They grow fast as a gap narrows, so any error in the gap shows in them, and a laser of 2.33 eV that is near the real gap, or above it, gives other strengths, by resonance.", "Polar modes are given at their transverse frequencies, with only the Raman area that is scattered within about 15 cm⁻¹ of those. Their longitudinal and oblique waves scatter at other frequencies, up to 389 cm⁻¹, and are left out of the lines, the total and the shares.", "The remaining notes are on the crystal's structure and ground state.", "At its size, the gap in r²SCAN+rVV10 is typically 20 to 40% too narrow, by our tests, and can be under half the real one."]}, "run_times": {"this_property": ["r²SCAN+rVV10 finite-difference Γ-point phonons with their ground state (13 atoms, 4×4×4 k-mesh): 46 s on 16 vCPUs (AMD EPYC).", "r²SCAN DFPT permittivity and Born charges with their ground state (13 atoms, 4×4×4 k-mesh, 6×6×6 k-mesh for the density and further k-points of its own for the field's response): 38 s on 16 vCPUs (AMD EPYC).", "r²SCAN DFPT Raman tensors and χ⁽²⁾ with their ground state (13 atoms, 3×3×3 k-mesh, 6×6×6 k-mesh for the density and further k-points of its own for the field's response): 2.9 min on 16 vCPUs (AMD EPYC).", "Together these used 69 vCPU-minutes."]}}